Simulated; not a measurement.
{"formula": "SrCoO3", "space_group": "P6_3/mmc", "property": "effective masses", "method": {"name": "r²SCAN+U without spin–orbit coupling or phonons, as the bare bands' conductivity masses, averaged over each edge's carriers at 300 K", "program": "The DFT code and BoltzTraP2 26.3.1"}, "notes": ["A carrier's mass is the harmonic mean over directions.", "The distance to the next band is the least at one k-point, among the states within 0.1 eV of the edge.", "The masses are averaged over magnetic domains.", "A density-of-states mass is that of one band with both spins which would hold as many carriers.", "The moments are held in their order, which a real crystal may have lost at 300 K. Another order, even of nearly the same energy, can halve or double a heavy mass.", "These masses can depend strongly on the U, and with the same U two codes differed by a quarter in one of our tests. Real carriers in such a crystal may hop as small polarons, which are left out.", "Coordinates of k are in the reciprocal axes of the conventional cell.", "The remaining notes are on the crystal's structure and ground state.", "In our tests on oxides, the gap in r²SCAN with a U missed measured ones by 0.5 eV on average, and was about as often too wide as too narrow.", "r²SCAN+U can choose the wrong magnetic order, or give one to a crystal that really has none."], "caution": "Some of these results are doubtful; see the notes after them.", "values": {"electron_mass_mₑ": 8.6, "electron_masses_by_direction_mₑ": {"in the ab plane": 9.6, "along c": 7.0}, "electron_density_of_states_mass_mₑ": 8.5, "effective_density_of_conduction_states_at_300_K_per_cm3": 6.2e+20, "conduction_bottom_at": "near k = (0, 0, 0.44)", "distance_to_the_next_conduction_band_of_its_spin_eV": 0.0, "distance_to_the_conduction_bottom_of_the_other_spin_eV": 0.31, "hole_mass_mₑ": 3.1, "hole_masses_by_direction_mₑ": {"in the ab plane": 2.8, "along c": 4.0}, "hole_density_of_states_mass_mₑ": 2.5, "effective_density_of_valence_states_at_300_K_per_cm3": 9.9e+19, "valence_top_at": "M", "distance_to_the_next_valence_band_of_its_spin_eV": 0.26, "distance_to_the_valence_top_of_the_other_spin_eV": 0.33}, "structure": {"cell": {"a": 5.402, "c": 4.71}, "sites": [["Sr", "2c", "1/3", "2/3", 0.25], ["Co", "2a", 0, 0, 0], ["O", "6h", 0.8451, 0.6902, 0.25]], "relaxed_in": "r²SCAN+U (U = 2.3 eV on Co)", "starting_structure": "a guess, made by putting other elements into another crystal's structure, and relaxing or resizing it with learned potentials"}, "ground_state": {"method": "r²SCAN+U", "program": "dft", "energy_above_hull_meV_per_atom": 18, "magnetic_order": "ferromagnetic", "kind_of_order_is_decided_in_this_method": false}, "notes_on_the_results": {"notes": ["HSE06 puts the conduction bottom at Γ, so the electrons' masses may differ from these.", "The gap of these bands, 1.31 eV, is well under HSE06's, 2.60, but HSE06 can overstate the gaps of such compounds, so either may be the nearer.", "The remaining notes are on the crystal's structure and ground state.", "Another structure of this formula, one built by analogy with a form of BaSr₃Co₄O₁₂, in space group Pnma, lies 15 meV per atom below the crystal.", "The magnetic order is undecided, since the lowest states are too close to rank with confidence.", "The gap depends on the order: in r²SCAN+U and on the same k-points, another state, with opposed spins and no net moment, has a gap that is 0.09 eV wider."], "on_the_method": {"known_error": "We have no test on magnets or on bands as narrow as its electrons' and holes', whose masses depend strongly on the functional and the U, and whose real carriers often hop as small polarons."}}, "run_times": {"this_property": ["r²SCAN+U single point with band energies, 4 runs (10 atoms, 384 k-points, spin-polarised): from 16 s (bands at 90 k-points) to 22 s (bands at 320 k-points) on 16 vCPUs (AMD EPYC), summing to 71 s.", "r²SCAN+U single point with band energies, 2 runs (10 atoms, 384 k-points, spin-polarised): 15 s (bands at 1 k-point) and 20 s (bands at 12 k-points) on 4 vCPUs (AMD EPYC).", "BoltzTraP2, band interpolation and Boltzmann transport (10 atoms, 7 bands, 352 irreducible k-points): 7 s on 4 vCPUs (AMD EPYC).", "Together these used 22 vCPU-minutes."]}}